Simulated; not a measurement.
{"formula": "C12H12FeO6", "space_group": "P2_1/c", "property": "refractive index and optical absorption", "method": {"name": "r²SCAN+rVV10 by independent particles, moved to HSE06's gap, without excitons, local fields, phonons or spin–orbit coupling", "program": "dft", "known_error": "We have no test on magnets, and in our tests on 54 other crystals with direct gaps over 1.2 eV, it missed the refractive index measured below the gap by 3% on average."}, "notes": ["HSE06 can hold up moments and open a false gap in a compound that is really a metal, as many with one d electron or a mixed valence are.", "The onsets share the error of HSE06's gap. In our tests on 44 magnetic insulators of 3d metals, HSE06 missed the measured gap, mostly an edge of absorption, by 0.7 eV on average, and was usually too wide.", "Coordinates of k are in the reciprocal axes of the conventional cell.", "The remaining notes are on the crystal's structure and ground state.", "Without a U, the gap in r²SCAN+rVV10 of a compound with moments on an open d shell can be several times too narrow.", "r²SCAN+rVV10 can choose the wrong magnetic order, or give one to a crystal that really has none."], "caution": "Some of these results are doubtful; see the notes after them.", "structure": {"cell": {"a": 12.787, "b": 6.198, "c": 7.256, "beta": 93.32}, "sites": [["Fe", "2a", 0, 0, 0], ["H", "4e", 0.0823, 0.1008, 0.4106], ["H", "4e", 0.0796, 0.1199, 0.6266], ["H", "4e", 0.2437, 0.0778, 0.1126], ["H", "4e", 0.2969, 0.6059, 0.2083], ["H", "4e", 0.3659, 0.2133, 0.4662], ["H", "4e", 0.4594, 0.6501, 0.1454], ["C", "4e", 0.1466, 0.7506, 0.7533], ["C", "4e", 0.2532, 0.7448, 0.6932], ["C", "4e", 0.2946, 0.5626, 0.6258], ["C", "4e", 0.3989, 0.5356, 0.564], ["C", "4e", 0.4252, 0.1615, 0.9814], ["C", "4e", 0.4764, 0.6969, 0.5811], ["O", "4e", 0.0791, 0.2045, 0.5133], ["O", "4e", 0.0884, 0.5822, 0.7395], ["O", "4e", 0.1141, 0.5741, 0.3203]], "relaxed_in": "r²SCAN+rVV10", "starting_structure": "a measured one from the Crystallography Open Database"}, "values": {"refractive_index_at_long_wavelengths": 2.6, "electronic_permittivity": 7.63, "refractive_index_at_589_nm": 1.09, "refractive_index_at_589_nm_by_polarisation": {"at 38° from a": 0.07, "along b": 1.52, "at 41° from c": 1.68}, "birefringence_at_long_wavelengths": 2.229, "birefringence_at_589_nm": 1.612, "abbe_number": null, "onset_of_direct_absorption_at_1_per_μm_eV": 1.28, "onset_above_band_gap_eV": 0.04, "onset_of_direct_absorption_at_10_per_μm_eV": 1.28, "direct_absorption_at_589_nm_per_μm": 9.4, "efficiency_of_an_ideal_solar_cell_0.5_μm_thick_by_direct_absorption_percent": 23.4}, "ground_state": {"method": "r²SCAN+rVV10", "program": "dft", "energy_above_hull_meV_per_atom": 169, "magnetic_order": "ferromagnetic", "kind_of_order_is_decided_in_this_method": false}, "notes_on_the_results": {"notes": ["Every transition is moved up by 1.03 eV, which makes the least direct gap 1.28 eV, as in HSE06. The band gap in HSE06 is 1.24 eV, and without phonons nothing is absorbed between the two.", "The transition across r²SCAN+rVV10's least direct gap, at a point near k = (0.5, 0.08, −0.42), is weak: its Kane energy 2|p|²/m is 0.35 eV, as a mean over polarisations. The first transition at that point whose mean Kane energy is 1 eV or more lies 2.22 eV higher. But absorption is strong just above that gap, so the transition across the least direct gap doesn't describe the edge.", "The polarisations' onsets lie close together: their spread, from where one reaches 1 per μm to where all do, is 0.05 eV.", "Up to 8 eV, the mean ε₂, smoothed by 0.1 eV, has 6 peaks, of which the lowest in energy and the most prominent are 29 at 1.4 eV, 10 at 3.6 eV, 1.5 at 5.5 eV and 2.2 at 6.4 eV.", "Light of 589 nm lies above the direct gap, so the index there is the real part of a complex one, which we haven't tested and which can change fast with the wavelength. The mean index rises by 0.7846 from 656 to 486 nm, for an Abbe number of 0.1, which doesn't count, since the crystal absorbs at or near those wavelengths.", "The mean indices, the absorption, its onsets and the efficiency are from n and k averaged over the three principal polarisations, whose permittivities are the eigenvalues of the complex tensor. The electronic permittivity is the mean of those eigenvalues in the static limit, and so needn't be the mean index squared. At 589 nm the three polarisations have indices of 0.07, 1.52 and 1.68, and coefficients 4πk/λ of 28, 0.33 and 0.39 per μm. Where the polarisations differ much, a real film or powder can be far from their mean, depending on its grains' size and orientation. For the first polarisation, ε₁ is negative, and a flat face would reflect 90% of the light, so the coefficient says how fast light dies away inside the crystal, and not how much of a beam is absorbed. Strong transitions at lower photon energies push at least one polarisation's ε₁ near or below zero there. Local fields and those transitions' lifetimes would move and weaken that resonance, so the values at this wavelength are only rough.", "Sunlight (AM1.5G) offers 37.9 mA/cm² above the band gap of 1.24 eV, of which a film 500 nm thick on a mirror, with no reflection at its front, absorbs 27.1. With only the radiative loss of a perfect absorber with that gap, a film's efficiency would be 23.4%. That is as uncertain as the absorption near the edge.", "At photon energies where a polarisation has a negative ε₁ and an ε₂ under 0.05, it reflects light and hardly absorbs it, so its k counts as zero in the absorption, the onsets and the efficiency. That holds for a uniform film, and for these smeared lines, which have no far tails. Lines with tails could absorb much of that light, and so could a film of very fine grains, unless all three ε₁ are negative. Counting that k would raise the efficiency from 23.4 to 30.0%.", "The shift exceeds the gap that it corrects, so the strength of the absorption near the edge is uncertain. Where that absorption is strong, the index is uncertain too, even at long wavelengths. In a magnet one shift for all transitions is crude, and those within an ion's own shell, which colour many such crystals, are missing.", "The remaining notes are on the crystal's structure and ground state.", "Its volume ends 7% smaller than in the measured structure from which it began.", "The magnetic order is undecided, since the lowest states are too close to rank with confidence.", "The gap depends on the order: in r²SCAN+rVV10 and on the same k-points, another state, with opposed spins and no net moment, has a gap that is 0.11 eV wider."]}, "run_times": {"this_property": ["HSE06 single point with band energies (62 atoms, 18 k-points, bands at 12 k-points, spin-polarised): 2.2 min on 32 vCPUs (AMD EPYC).", "r²SCAN+rVV10 single point with independent-particle optics, 2 runs (62 atoms, 80 k-points, spin-polarised): 2.0 min (1 k-point for the optics, 78 empty bands) and 2.8 h (154 empty bands, k·p interpolation between the k-points) on 16 vCPUs (AMD EPYC).", "Together these used 47 vCPU-hours."]}}